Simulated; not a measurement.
{"formula": "Ta5NbW6", "space_group": "Immm", "property": "plasma frequency and Fermi velocity", "method": {"name": "r²SCAN", "program": "The DFT code and BoltzTraP2 26.3.1", "known_error": "In our tests on 28 metals, its plasma frequencies missed the measured ones by 13% in the median and were mostly too high, most of all in the magnets Fe and FeSn, at 1.7 and 2.6 times the measured."}, "notes": ["BoltzTraP2 interpolated the bands from 9786 irreducible k-points. The sums over the Fermi surface are at 300 K, without spin–orbit coupling. The plasma frequency is Drude's, unscreened. All electrons are taken to have one mean free path λ, which isn't calculated. Correlations that make electrons heavier are left out."], "values": {"plasma_frequency_eV": 7.37, "rms_fermi_velocity_1e5_m_per_s": 6.62, "resistivity_times_mean_free_path_1e-16_ohm_m2": 6.89, "lowest_plasma_frequency_eV": 7.07, "highest_plasma_frequency_eV": 7.89, "resistivity_times_mean_free_path_along_best_axis_1e-16_ohm_m2": 6.16, "resistivity_times_mean_free_path_along_worst_axis_1e-16_ohm_m2": 7.38}, "structure": {"cell": {"a": 4.561, "b": 6.457, "c": 13.681}, "sites": [["Ta", "2a", 0, 0, 0], ["Ta", "4i", 0, 0, 0.3326], ["Ta", "4j", 0.5, 0, 0.1665], ["Nb", "2d", 0.5, 0, 0.5], ["W", "4h", 0, 0.2495, 0.5], ["W", "8l", 0, 0.2503, 0.1665]], "relaxed_in": "r²SCAN", "starting_structure": "a calculated one from the Alexandria database"}, "ground_state": {"method": "r²SCAN", "program": "dft", "energy_above_hull_meV_per_atom": 15, "magnetic_order": "none"}, "notes_on_the_results": {"notes": ["The plasma frequency is 7.89 eV along b, 7.12 along a and 7.07 along c, with a root mean square of 7.37. On their own k-mesh, these sums have 0.80 states per eV and atom at the Fermi level.", "The resistivity times λ is 6.16 × 10⁻¹⁶ Ω m² along b, 7.29 along c and 7.38 along a, with a harmonic mean of 6.89."]}, "run_times": {"this_property": ["r²SCAN single point with band energies, 22 runs (12 atoms, 240 k-points): from 10 s (bands at 77 k-points) to 45 s (bands at 1,102 k-points) on 16 vCPUs, summing to 11 min.", "BoltzTraP2, band interpolation and Boltzmann transport, 4 runs (12 atoms, 14 bands): from 13 s (77 irreducible k-points) to 21 s (454 irreducible k-points) on 4 vCPUs (AMD EPYC), summing to 68 s.", "BoltzTraP2, band interpolation and Boltzmann transport, 2 runs (12 atoms, 14 bands): 55 s (3,306 irreducible k-points) and 5.6 min (9,786 irreducible k-points) on 32 vCPUs (AMD EPYC).", "Together these used 6.6 vCPU-hours."]}}